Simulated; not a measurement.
{"formula": "CsLiCeBr6", "space_group": "P-31c", "property": "orbital make-up of the electronic states", "method": {"name": "r²SCAN+rVV10, with Löwdin's projections of the states", "program": "our DFT code", "known_error": "In our tests on 61 crystals, our DFT code and VASP agreed within 0.05 eV on a centre and 1 point on a share nine times in ten, but another choice of orbitals often changes a share by 10 to 60% of itself, and typically moves a centre by 0.1 eV, or by 0.3 for an early metal's d and 0.7 for a metal's p."}, "notes": ["Our DFT code projects the states on free atoms' orbitals, made orthogonal by Löwdin's method, and our own script averages over energy, so counts and shares are approximate.", "A shell's centre is the mean energy of the middle 80% of its filled states, over all its element's atoms, and its marks are the means around their 10% and 90% points. Its count includes its share of the bonds, so a formally empty shell has one too.", "Energies are from the valence-band top, and states are counted down to −12 eV, or −17 for Cs 5p, Ce 5d and Br 4p. A shell may have gaps between its marks, so its centre is a mean and needn't be a level. Weight in a distant band can pull a mark far out, and the centre too.", "The shares of the highest filled and the lowest empty state are means over any states that are degenerate with them. Those within 0.3 eV can differ, since a flatter band nearby can outweigh that state.", "The rest of the states lies in shells that aren't named, such as most elements' outer s, or in no orbital, as between the atoms. Most metals' empty p shells aren't projected on, so their neighbours' counts and shares take in part of that weight.", "The empty d shell of Cs isn't projected on, so the other atoms' shares take in part of that weight.", "The d shell of Ce is wide enough to take in part of the neighbours' states, so its weight in the filled states can be too high.", "These states are calculated without spin–orbit coupling, which would split Br 4p, Ce 4f and Cs 5p.", "The remaining notes are on the crystal's structure and ground state.", "r²SCAN leaves the 4f electron of trivalent Ce at the Fermi level, which can make an insulator a metal. A partly filled 4f shell has several states in r²SCAN, and a calculation can end in one that is up to 0.1 eV per atom above the lowest.", "The gap of a halide in r²SCAN+rVV10 is typically 25 to 35% too narrow, by our tests."], "caution": "The crystal's structure or ground state is in some doubt; see the notes after the results.", "values": {"filled_shells": {"Cs 5p": {"electrons_per_atom": 6.0, "centre_eV": -6.3, "lower_mark_eV": -6.3, "upper_mark_eV": -6.3}, "Ce 5d": {"electrons_per_atom": 2.0, "centre_eV": null, "lower_mark_eV": null, "upper_mark_eV": -0.9}, "Ce 4f": {"electrons_per_atom": 1.0, "centre_eV": -0.54, "lower_mark_eV": -1.0, "upper_mark_eV": -0.2}, "Br 4p": {"electrons_per_atom": 5.4, "centre_eV": -0.94, "lower_mark_eV": -1.9, "upper_mark_eV": -0.1}}, "shares_within_0.3_eV_of_the_valence_band_top_percent": {"Br 4p": 96, "Ce 4f": 3, "the rest": 1}, "shares_within_0.3_eV_of_the_conduction_band_bottom_percent": {"Ce 4f": 97, "Br 4p": 3}, "shares_of_the_highest_filled_state_percent": {"Br 4p": 96, "Ce 4f": 2, "the rest": 1}, "shares_of_the_lowest_empty_state_percent": {"Ce 4f": 100}}, "structure": {"cell": {"a": 7.051, "c": 16.289}, "sites": [["Cs", "2b", 0, 0, 0], ["Li", "2c", "1/3", "2/3", 0.25], ["Ce", "2d", "2/3", "1/3", 0.25], ["Br", "12i", 0.0054, 0.3666, 0.1519]], "relaxed_in": "r²SCAN+rVV10", "starting_structure": "a calculated one from the Alexandria database"}, "ground_state": {"method": "r²SCAN+rVV10", "program": "our DFT code", "energy_above_hull_meV_per_atom": 52, "magnetic_order": "none"}, "notes_on_the_results": {"notes": ["Part of Ce 5d lies far down, among the s bands, which pull its lower mark down to −13.2 eV, and can pull its centre too, which comes out at −2.83 eV, so neither is given as a value.", "The highest energy at which Cs 5p holds most of the states is −6.28 eV, and the next band begins 4.10 eV above that.", "The remaining notes are on the crystal's structure and ground state.", "Its Ce comes out tetravalent, with no moment, which is doubtful in a compound without N, O, F or Cl: in our tests Ce was trivalent in all 30 such compounds that had a gap and a measured structure, though most of their formulas ask for that. So the real crystal, if it exists, may have moments on Ce, and then a narrower gap or none, whatever the method's usual error."]}, "run_times": {"this_property": ["Our DFT code, r²SCAN+rVV10 single point with density of states (18 atoms, 48 k-points, 324-point k-mesh for the density of states): 50 s on 16 vCPUs (Intel Xeon)."]}}